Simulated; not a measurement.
{"formula": "Bi6ZnO7(PO4)2", "space_group": "C2", "property": "Bader charges", "method": {"name": "r²SCAN, with Bader's analysis of the density", "program": "our DFT code", "known_error": "In our tests on over 100 crystals, our DFT code's and VASP's mean charges of an element differed by 0.01 e in the median, and by about 0.3 e at most, in perchlorates, where our DFT code's match a calculation with all the electrons."}, "notes": ["Sites are numbered by element in the order of the structure's list, and are given only where an element's atoms differ by 0.05 e or more.", "A Bader charge is not an oxidation state: in a salt it's usually smaller, and in an alloy it also counts how the atoms share the space.", "Our own script averages the atoms' charges, and gives any maximum of the density on a bond between two like atoms of a non-metal or metalloid to those atoms.", "The values leave out spin–orbit coupling.", "The remaining notes are on the crystal's structure and ground state.", "With spin–orbit coupling a gap in r²SCAN is usually too narrow, so it needn't be nearer the real one than the gap without."], "caution": "The crystal's structure or ground state is in some doubt; see the notes after the results.", "structure": {"cell": {"a": 15.232, "b": 5.456, "c": 17.123, "beta": 104.6}, "sites": [["Bi", "4c", 0.0219, 0, 0.4039], ["Bi", "4c", 0.0278, 0.543, 0.7444], ["Bi", "4c", 0.0709, 1.0072, 0.924], ["Bi", "4c", 0.0958, 0.5032, 0.0881], ["Bi", "4c", 0.1429, 0.0201, 0.244], ["Bi", "4c", 0.2083, 0.4855, 0.3904], ["Zn", "4c", 0.1893, 0.9761, 0.77], ["P", "4c", 0.1389, 0.4371, 0.5754], ["P", "4c", 0.2163, 0.4667, 0.8979], ["O", "2a", 0, 0.26, 0], ["O", "2a", 0, 0.7502, 0], ["O", "4c", 0.0229, 0.7373, 0.1612], ["O", "4c", 0.0327, 0.2333, 0.1595], ["O", "4c", 0.0516, 0.3837, 0.6044], ["O", "4c", 0.0688, 0.911, 0.7099], ["O", "4c", 0.0924, 0.7201, 0.3375], ["O", "4c", 0.0944, 0.2102, 0.3365], ["O", "4c", 0.1409, 0.2719, 0.5026], ["O", "4c", 0.1438, 0.7087, 0.5553], ["O", "4c", 0.1754, 0.6945, 0.8462], ["O", "4c", 0.176, 0.4502, 0.9706], ["O", "4c", 0.1808, 0.2386, 0.8438], ["O", "4c", 0.1795, -0.0239, 0.0835], ["O", "4c", 0.2063, 0.4034, 0.2646], ["O", "4c", 0.2222, 0.3598, 0.6449]], "relaxed_in": "r²SCAN", "starting_structure": "a calculated one from the Materials Project"}, "values": {"mean_charges_e": {"Bi": 2.0, "Zn": 1.35, "P": 3.85, "O": -1.4}, "charges_of_unlike_sites_e": {"O1": -1.23, "O2": -1.23, "O3": -1.25, "O4": -1.25, "O5": -1.51, "O6": -1.25, "O7": -1.25, "O8": -1.22, "O9": -1.55, "O10": -1.56, "O11": -1.54, "O12": -1.56, "O13": -1.54, "O14": -1.55, "O15": -1.25, "O16": -1.53}, "mean_basin_volumes_Å3": {"Bi": 18.8, "Zn": 10.7, "P": 2.9, "O": 14.3}}, "ground_state": {"method": "r²SCAN", "program": "our DFT code", "energy_above_hull_meV_per_atom": 0, "magnetic_order": "none"}, "notes_on_the_results": {"notes": ["The remaining notes are on the crystal's structure and ground state.", "The ground state's band edges weren't searched for again with spin–orbit coupling, so its gap with that may be too wide.", "Without spin–orbit coupling, a wide gap in r²SCAN of an oxide of Bi is typically within about 10% of the measured edge of absorption."]}, "run_times": {"this_property": ["Our DFT code, r²SCAN single point with Bader charges (48 atoms, 80 k-points): 72 s on 16 vCPUs (AMD EPYC)."]}}